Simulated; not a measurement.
{"formula": "LaMg2Sn2", "space_group": "P4/mmm", "property": "optical response and colour of a metal", "method": {"name": "r²SCAN", "program": "dft", "known_error": "In our tests on 21 metals, its reflectance near 633 nm missed the measured one by 4 percentage points in the median, but by 19 to 28 in copper, TiN and AuAl₂, and in an earlier test by 38 in VN."}, "notes": ["The spectrum is that of independent particles, without local fields or spin–orbit coupling. The free electrons' damping isn't calculated, but taken as 0.1 eV. The transitions between bands are smeared by 0.1 eV, and their lifetimes, which would smooth peaks and dips, are left out.", "A reflectance is a flat surface's at normal incidence, and the colour is that of its mirror reflection in daylight. They and ε are means over polarisations. The film is free-standing and has that mean ε, and the sunlight is AM1.5G. The sphere is far smaller than the wavelength, and a value for a range is a mean over photon energy. The dip is the lowest clear local minimum from 390 to 750 nm, and its place is only rough.", "r²SCAN misplaces the f levels of La, so the transitions from or to them are unreliable.", "The lowest plasmon is taken as the first energy at which ε₁ rises through zero with an ε₂ under 2, or under 5 if that zero is sharp. The strongest peak of energy loss can lie far higher. Over 8 eV ε₁ often grazes zero, so the plasmon can be many eV wide, and another zero could have counted. Its energy hasn't been tested against measurement."], "caution": "The crystal's structure or ground state is in some doubt; see the notes after the results.", "structure": {"cell": {"a": 4.54, "c": 6.506}, "sites": [["La", "1a", 0, 0, 0], ["Mg", "2e", 0, 0.5, 0.5], ["Sn", "2h", 0.5, 0.5, 0.2145]], "relaxed_in": "r²SCAN", "starting_structure": "a calculated one from the Alexandria database"}, "values": {"unscreened_plasma_energy_of_free_electrons_eV": 4.1, "least_unscreened_plasma_energy_over_polarisations_eV": 3.66, "polarisation_of_plasmon_and_onset": "along c", "lowest_plasmon_eV": 12.43, "interband_onset_eV": null, "reflectance_percent": {"450 nm": 49, "550 nm": 56, "633 nm": 55, "650 nm": 56}, "permittivity_at_633_nm": {"ε1": -0.41, "ε2": 20}, "dip_in_reflectance": {"wavelength_nm": 430, "reflectance_percent": 48}, "interband_ε2": {"0.5 eV": 38, "0.75 eV": 33, "1 eV": 27, "1.25 eV": 25, "1.5 eV": 21, "2 eV": 20, "3 eV": 14, "5 eV": 7.0}, "plasmonic_quality_−ε1/ε2_at_633_nm": 0.02, "colour_CIELAB": {"L*": 79, "a*": -2, "b*": 5, "C*": 5}, "sunlight_absorbed_by_an_opaque_piece_percent": 43, "daylight_through_a_10_nm_film_percent": 24, "width_of_hyperbolic_range_eV": 0.0, "absorption_of_a_small_sphere_in_water_um2_per_um3": {"400 to 700 nm": 16, "700 to 1350 nm": 5.4}, "mean_interband_ε2_from_800_to_2500_nm": 28}, "ground_state": {"method": "r²SCAN", "program": "dft", "energy_above_hull_meV_per_atom": 55, "magnetic_order": "none"}, "notes_on_the_results": {"notes": ["The free electrons' plasma energy is 4.10 eV (3.7 across c and 4.9 along c). The plasmon is given for light polarised along c, where the crystal conducts best. With the transitions between bands, the lowest plasmon lies at 12.43 eV, where that polarisation's ε₁ rises through zero and ε₂, with the free electrons' part, is 0.18.", "For light polarised along c, the ε₂ of the transitions between bands is already over 1 at 0.3 eV, the lowest energy that is looked at, so no onset is given. A clear window, in which it stays under 1 just above the plasmon, is looked for only where the plasmon lies under 5 eV.", "At 633 nm, by axis, ε is 3.5 + 21i across c and −8.2 + 20i along c. Depending on the polarisation, it reflects 52% across c and 63% along c, a contrast of 11 points.", "The absorption of a small sphere of it in water has no strong, clear peak between 0.5 and 5 eV, but rises to 62 μm² per μm³ by 5 eV. The sphere's plasmon needs ε₁ near −3.5 and a small ε₂.", "From 1.04 eV to 2.32 eV, ε₁ is negative for one polarisation and positive for another, and that is the widest of several such stretches. But to count as hyperbolic it has to be larger in size than ε₂ in both, and no such range is 0.05 eV wide. Within that stretch it comes nearest at 1.52 eV, where ε is 9.8 + 18i across c and −16 + 28i along c.", "The remaining notes are on the crystal's structure and ground state.", "Another structure of this formula, one from Alexandria in space group I4/mmm, lies 20 meV per atom below the crystal."]}, "run_times": {"this_property": ["r²SCAN single point with independent-particle optics (5 atoms, 490 k-points, 245-point k-mesh for the optics, 81 bands, k·p interpolation between the k-points): 36 s on 4 vCPUs (Intel Xeon)."]}}